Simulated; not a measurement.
{"formula": "LuN", "space_group": "Fm-3m", "property": "lattice thermal conductivity", "of": {"temperature_K": 300}, "method": {"name": "the phonons' Boltzmann equation with three-phonon, four-phonon and isotope scattering, and wave-like tunnelling between branches, on forces from r²SCAN", "program": "The DFT code, phono3py 4.13 and FourPhonon 1.3, with our own scripts for the force constants", "known_error": "In our test of r²SCAN near 300 K on 44 crystals that are bonded in three dimensions, it lay typically 13% above single crystals' measured values and 50% above polycrystals', and one in ten was off by a factor of 2."}, "notes": ["In our runs in r²SCAN the transverse optical mode of such rare-earth nitrides was soft, and imaginary in LaN, NdN and SmN, whose measured structures are cubic. Other calculations also find cubic LaN unstable at 0 K, but stable at 500 K (Chen et al., arXiv:2104.12879). So the real mode may be much stiffer at room temperature, and any value that rests on it is doubtful.", "The conductivity is a mean over directions, for the perfect lattice as it is at 0 K, whether or not that survives to this temperature.", "The force constants were fitted to the forces in 72 randomly displaced supercells, without the long-range forces of Born charges, for which the crystal's gap in r²SCAN is too narrow.", "The strongest bonds set the cubic forces' share, which says little of a loosely held atom.", "The carriers' medians are weighted by the heat that each mode carries, and that of the free path needn't be the product of the other two. These medians follow whichever modes still carry the heat, so more scattering can raise them.", "Branches are counted from the lowest at each wavevector.", "The phonons' mesh has 9,261 wavevectors, and a listed mode's share of the heat is that of all its equivalent wavevectors together. The modes nearest Γ also stand for the longer waves that the mesh misses, so their shares, and those of the lowest frequencies, depend on the mesh.", "Tunnelling between branches is in the conductivity, and is left out of the shares of the heat and of the medians.", "The grains' walls are taken to scatter every phonon.", "Wavevectors q are in the reciprocal axes of the conventional cell."], "caution": "The crystal's structure or ground state is in some doubt; see the notes after the results.", "structure": {"cell": {"a": 4.737}, "sites": [["Lu", "4a", 0, 0, 0], ["N", "4b", 0.5, 0.5, 0.5]], "relaxed_in": "r²SCAN", "starting_structure": "a measured one from the Crystallography Open Database"}, "values": {"conductivity_W_per_m_K": 32, "isotopically_pure_conductivity_W_per_m_K": 32, "conductivity_in_100_nm_grains_W_per_m_K": 20, "frequency_below_which_heat_is_carried_in_100_nm_grains_cm-1": {"50%": 130, "90%": 378}, "percent_of_heat_by_the_lowest_three_branches_in_100_nm_grains": 86, "lattice_thermal_diffusivity_mm2_per_s": 13, "isochoric_heat_capacity_MJ_per_m3_K": 2.57, "heat_carriers": {"median_free_path_nm": 48, "median_speed_km_per_s": 2.7, "median_lifetime_ps": 19, "percent_of_heat_capacity_that_carries_half_the_heat": 6.0}, "frequency_below_which_heat_is_carried_cm-1": {"50%": 118, "90%": 200}, "percent_of_heat_by_frequency_cm-1": {"0 to 50": 16, "50 to 100": 21, "100 to 150": 42, "150 to 200": 12, "200 to 250": 1, "250 to 300": 0, "300 to 350": 1, "350 to 400": 4, "over 400": 4}, "percent_of_heat_by_branch": {"1": 15, "2": 40, "3": 36, "4": 3, "5": 4, "6": 2}, "modes_that_carry_the_most_heat": [{"branch": 3, "at": "q = (1/21, 1/21, 1/21)", "equivalent_wavevectors": 8, "frequency_cm-1": 33, "speed_km_per_s": 5.7, "lifetime_ps": 250, "percent_of_heat": 6.0}, {"branch": 2, "at": "q = (2/21, 2/21, 0)", "equivalent_wavevectors": 12, "frequency_cm-1": 33, "speed_km_per_s": 3.4, "lifetime_ps": 170, "percent_of_heat": 1.7}, {"branch": 1, "at": "q = (2/21, 0, 0)", "equivalent_wavevectors": 6, "frequency_cm-1": 23, "speed_km_per_s": 3.4, "lifetime_ps": 280, "percent_of_heat": 1.7}, {"branch": 2, "at": "q = (2/21, 0, 0)", "equivalent_wavevectors": 6, "frequency_cm-1": 23, "speed_km_per_s": 3.4, "lifetime_ps": 280, "percent_of_heat": 1.7}, {"branch": 3, "at": "q = (1/7, 1/21, 1/21)", "equivalent_wavevectors": 24, "frequency_cm-1": 61, "speed_km_per_s": 5.2, "lifetime_ps": 28, "percent_of_heat": 1.2}, {"branch": 3, "at": "q = (2/7, 4/21, 2/21)", "equivalent_wavevectors": 48, "frequency_cm-1": 130, "speed_km_per_s": 4.4, "lifetime_ps": 22, "percent_of_heat": 1.2}, {"branch": 3, "at": "q = (5/21, 1/7, 1/21)", "equivalent_wavevectors": 48, "frequency_cm-1": 105, "speed_km_per_s": 4.7, "lifetime_ps": 19, "percent_of_heat": 1.2}, {"branch": 3, "at": "q = (5/21, 1/7, 1/7)", "equivalent_wavevectors": 24, "frequency_cm-1": 118, "speed_km_per_s": 4.8, "lifetime_ps": 36, "percent_of_heat": 1.2}], "heat_capacity_weighted_anharmonic_linewidth_percent_of_frequency": 1.3, "cubic_forces_at_classical_thermal_displacements_percent_of_harmonic": 11, "four_phonon_percent_of_heat_carrying_phonons_scattering": 12, "tunnelling_percent_of_conductivity": 1}, "ground_state": {"method": "r²SCAN", "program": "dft", "energy_above_hull_meV_per_atom": 0, "magnetic_order": "none"}, "notes_on_the_results": {"notes": ["The conductivity would be 16% higher without four-phonon scattering, and 6% lower in the relaxation-time approximation.", "Our own correction for the longest sound waves, which phono3py's mesh samples poorly, gives 5% of the conductivity.", "By the fitted force constants, the lowest optical mode at Γ is 237 cm⁻¹, with 93% of its kinetic energy on N; and the lowest mode of the waves that double the cell, at L, is 102 cm⁻¹, moving the atoms mostly across the wavevector, with 100% of its kinetic energy on Lu. A mode can be low because its atoms are heavy, so these shares needn't show which atom is held most loosely.", "A separate calculation of its harmonic spectrum, by frozen waves, found no imaginary mode at its own wavevectors.", "The remaining notes are on the crystal's structure and ground state.", "In r²SCAN, a gap as narrow as this crystal's is often half the real one, or less."]}, "run_times": {"this_property": ["Drawing of randomly displaced supercells: 1 s on 4 vCPUs (AMD EPYC).", "r²SCAN single point, 76 runs: from 13 s (20 atoms, 80 k-points) to 1.7 min (30 atoms, 108 k-points) on 16 vCPUs, summing to 32 min.", "phono3py and FourPhonon, phonon Boltzmann transport with three-phonon scattering and randomly sampled four-phonon processes, after a fit of force constants to given forces (2 atoms, 9,261 three-phonon q-points): 70 s on 16 vCPUs (Intel Xeon).", "Together these used 8.8 vCPU-hours."]}}